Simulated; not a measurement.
{"material": "amorphous SiO₂/largely crystalline HfO₂ with an oxide layer of Pm", "family": "dipole layers between amorphous silica and largely crystalline hafnia", "design": {"dopant": "Pm", "codopant": null, "share": 50}, "added_cations_1e14_per_cm2": {"Pm": 7.26}, "method": "Learned potentials made this structure. NEP89 quenched the two films, and PET-MAD relaxed them, and then, with every mass set to 25 u, melted the middle of the stack at 5000 K, held it at 3200 K for 4.5 ps, cooled it to 1400 K in 9 ps and then to 100 K, and relaxed it. r²SCAN in our DFT code at 500 eV (PAW, Γ point, dipole correction) then relaxed it for up to 12 steps, towards 0.12 eV/Å. Atoms tagged 0 stayed where the potentials put them, and those tagged 2 moved as one body. The undoped stacks' and crystalline oxides' values were calculated beforehand in our DFT code, with the same PAW files. A threshold shift is the vacuum step of a blank, which is the same stack with a layer of HfO₂, less this stack's. The learned potential is poor for open 4f shells, so it melted La in place of Pm, and only the DFT relaxation tells the two apart. There Pm is trivalent, with its 4f electrons held in the core, so their levels are left out of the gap.", "check_against_measurements": "This method missed its check: for six elements, differences between mean shifts were 0.32 V off, where 0.25 was allowed and predicting no change gives 0.44. That supports a large change's direction, and not its size. The other quantities are unchecked. No measured shift was compared for Pm.", "limits": "There is no silicon channel, gate metal or fixed charge, and the layer was put at the interface by hand. The potentials have no explicit long-range electrostatics. PET-MAD's energies favour large dipoles more than r²SCAN's do, so it probably exaggerates differences between layers. The slab's free faces can set its gap. The melt's height is fixed by an assumed volume for each oxide, which the added thickness mostly repeats.", "note": "This is one small glass. Its step scatters from glass to glass by 0.6 to 1.2 V, depending on the layer, so only the mean of many is a prediction. A state's shares are as our DFT code divides it among the atoms, and another division would give other shares.", "caution": "Some of these results are doubtful; see the notes after them.", "zero_of_the_shifts": "The blank only adds HfO₂ to HfO₂, which should shift nothing, yet its vacuum step lies 0.26 ± 0.05 V from that of the stack with no layer, for an unknown cause. So the zero of these shifts is unsure by about that much, and those from the blank were mostly more negative than the measured ones.", "threshold_shift_of_all_cells_V": {"mean": -0.532, "standard_error": 0.08, "cells": 127, "mean_from_the_stack_with_no_layer": -0.267}, "r2SCAN": {"vacuum_step_hafnia_less_silica_eV": 0.385, "slab_gap_eV": 3.587, "highest_filled_state_shares": {"O": 0.95, "Si": 0.01, "Hf": 0.03, "Pm": 0.02}, "lowest_empty_state_shares": {"O": 0.68, "Si": 0.17, "Hf": 0.0, "Pm": 0.14}, "threshold_shift_V": -1.885, "largest_force_left_eV_per_angstrom": 0.11, "dopants": {"Pm": {"effective_coordination_number": 4.79, "oxygen_bond_angstrom": 2.325, "share_of_its_oxygens_on_Si": 0.58, "share_of_its_oxygens_on_Hf": 0.42}}, "Si_O_Si_bridges": 41, "oxygens_on_one_Si": 14, "O_O_bonds": 0}, "structure_from_the_learned_potentials": {"cell_angstrom": [10.5, 10.5, 30.0], "elements": "O Si O O O O Si O O O Si O O O Si O O Si O Si O Si O O O Si O Si Si O Si Si O O O O Si O O O O O Si O O O O O Si Si Si Si O O O O O O O O Si O O Si Si Si O O Si O Si O O Hf O Hf Hf Hf Hf O Hf O Hf Hf O O Hf O Hf O Hf O Hf O O Hf O O O Hf O Hf O O O O O O O O O O Hf O O O O O O O O O O O Hf Hf Hf O Hf O O Hf O O O O Hf O Hf O Hf O O O O O Pm Pm O O O O Pm Pm O Pm Pm O O O Pm O Pm O", "tags": "01010000100110100100010101110100001000111101111011010101101111101001001111221122122112121211222211111221222112212122211112221221111212111222212111111111111111111111", "positions_angstrom": [[2.121, 7.28, 5.492], [7.769, 9.636, 12.255], [10.264, 1.556, 8.227], [2.464, 1.677, 12.589], [2.691, 8.242, 7.981], [8.355, 8.876, 7.046], [4.831, 10.38, 6.375], [0.05, 10.174, 6.266], [5.056, 2.038, 12.916], [6.27, 8.581, 8.614], [0.687, 0.964, 7.003], [8.545, 8.216, 12.529], [1.154, 2.135, 10.202], [10.127, 7.461, 5.863], [7.917, 6.722, 12.623], [0.096, 8.623, 8.279], [5.405, 4.219, 6.642], [3.928, 4.474, 11.754], [1.073, 3.748, 7.832], [0.381, 2.865, 8.986], [3.674, 9.359, 5.797], [10.002, 4.592, 11.327], [3.021, 3.514, 5.968], [8.676, 0.075, 11.299], [0.8, 4.905, 5.508], [6.126, 2.753, 11.878], [9.546, 1.578, 18.68], [2.531, 1.981, 10.992], [0.868, 6.426, 6.075], [5.506, 4.258, 11.646], [1.425, 3.586, 6.256], [3.498, 0.993, 8.598], [4.831, 1.484, 5.901], [4.603, 10.494, 7.968], [7.836, 6.438, 14.243], [6.742, 6.724, 6.884], [9.913, 8.779, 6.816], [4.023, 2.496, 8.2], [3.348, 0.812, 10.187], [3.235, 3.409, 10.766], [6.297, 4.266, 15.221], [10.055, 3.381, 12.402], [6.857, 8.356, 7.128], [3.43, 5.969, 11.348], [3.398, 4.078, 13.257], [9.911, 3.926, 9.817], [6.472, 6.676, 11.994], [1.055, 6.288, 7.694], [1.899, 6.593, 11.47], [8.238, 0.531, 14.914], [1.317, 7.613, 8.584], [7.591, 5.161, 15.231], [0.813, 2.128, 5.853], [8.864, 5.645, 11.774], [2.126, 0.716, 7.746], [2.907, 6.9, 15.14], [2.506, 9.378, 14.6], [6.137, 9.443, 6.132], [7.502, 2.935, 12.688], [1.57, 7.429, 10.138], [1.942, 7.88, 14.287], [6.437, 9.406, 11.319], [6.021, 6.805, 18.744], [5.452, 5.758, 7.255], [8.889, 3.021, 13.452], [3.242, 7.932, 6.464], [4.287, 6.706, 6.648], [9.519, 4.333, 18.9], [4.372, 2.923, 6.657], [5.309, 5.519, 8.862], [3.62, 2.445, 13.538], [9.315, 1.625, 14.167], [4.377, 9.682, 20.879], [9.598, 3.008, 20.434], [2.564, 3.348, 22.487], [4.314, 4.762, 22.973], [4.334, 5.552, 18.953], [7.813, 0.376, 19.238], [4.314, 10.01, 22.986], [6.068, 5.874, 22.693], [6.027, 8.228, 20.389], [9.563, 3.344, 22.491], [0.814, 4.76, 22.973], [2.634, 8.185, 20.429], [7.849, 1.892, 20.628], [2.564, 0.622, 22.69], [9.553, 8.284, 20.373], [4.313, 8.636, 24.458], [0.874, 0.338, 19.004], [7.81, 3.387, 24.446], [4.37, 0.439, 19.17], [7.459, 1.465, 15.971], [9.565, 2.094, 24.075], [2.563, 8.596, 22.503], [4.311, 3.39, 24.444], [0.815, 10.008, 22.986], [0.747, 4.451, 20.846], [7.783, 4.486, 20.821], [0.772, 1.896, 20.542], [0.821, 5.68, 19.052], [6.15, 1.634, 18.765], [7.816, 4.76, 22.976], [0.814, 6.194, 24.504], [7.869, 9.712, 20.878], [4.315, 0.951, 24.503], [6.061, 3.35, 22.489], [6.062, 8.598, 22.503], [3.375, 2.199, 15.071], [7.404, 10.346, 13.696], [0.815, 0.95, 24.505], [0.817, 3.389, 24.444], [2.742, 9.535, 18.987], [2.564, 7.341, 24.082], [4.366, 4.453, 20.702], [7.82, 6.194, 24.507], [9.564, 0.617, 22.695], [6.066, 0.622, 22.693], [9.489, 6.893, 18.793], [0.845, 7.177, 20.492], [4.356, 0.276, 17.131], [0.757, 9.708, 20.737], [9.566, 5.872, 22.689], [9.562, 8.594, 22.502], [4.314, 6.195, 24.502], [6.106, 3.052, 20.374], [7.813, 10.008, 22.988], [6.065, 2.098, 24.074], [8.837, 4.144, 14.638], [2.518, 2.99, 20.355], [9.269, 10.026, 15.601], [4.352, 1.959, 20.572], [2.565, 2.099, 24.072], [2.557, 1.543, 18.847], [2.563, 5.874, 22.688], [4.319, 7.115, 20.583], [9.398, 9.529, 18.771], [7.751, 5.702, 19.101], [7.815, 0.949, 24.508], [9.566, 7.34, 24.082], [0.814, 8.636, 24.458], [6.066, 7.343, 24.084], [7.784, 7.161, 20.587], [7.81, 8.634, 24.46], [6.245, 4.244, 18.748], [1.129, 10.041, 17.098], [6.308, 1.958, 10.521], [5.308, 7.361, 10.31], [7.287, 0.215, 9.596], [4.21, 4.68, 17.12], [2.378, 4.329, 18.883], [6.148, 9.608, 18.933], [0.932, 5.329, 11.517], [9.629, 7.811, 16.542], [2.331, 4.701, 15.928], [0.575, 5.683, 17.033], [1.073, 0.67, 15.144], [9.382, 3.205, 16.872], [8.105, 5.61, 16.72], [2.68, 6.88, 18.624], [0.427, 7.721, 14.78], [3.325, 8.808, 16.82], [1.974, 7.618, 12.666], [5.384, 2.59, 16.589], [0.832, 2.757, 16.091]]}, "structure_after_r2SCAN": {"cell_angstrom": [10.5, 10.5, 30.0], "elements": "O Si O O O O Si O O O Si O O O Si O O Si O Si O Si O O O Si O Si Si O Si Si O O O O Si O O O O O Si O O O O O Si Si Si Si O O O O O O O O Si O O Si Si Si O O Si O Si O O Hf O Hf Hf Hf Hf O Hf O Hf Hf O O Hf O Hf O Hf O Hf O O Hf O O O Hf O Hf O O O O O O O O O O Hf O O O O O O O O O O O Hf Hf Hf O Hf O O Hf O O O O Hf O Hf O Hf O O O O O Pm Pm O O O O Pm Pm O Pm Pm O O O Pm O Pm O", "tags": "01010000100110100100010101110100001000111101111011010101101111101001001111221122122112121211222211111221222112212122211112221221111212111222212111111111111111111111", "positions_angstrom": [[2.121, 7.28, 5.492], [7.753, 9.382, 12.295], [10.264, 1.556, 8.227], [2.51, 1.556, 12.589], [2.691, 8.242, 7.981], [8.355, 8.876, 7.046], [4.831, 10.38, 6.375], [0.05, 10.174, 6.266], [5.12, 1.774, 12.728], [6.27, 8.581, 8.614], [0.687, 0.964, 7.003], [8.516, 7.981, 12.639], [1.185, 2.144, 10.187], [10.127, 7.461, 5.863], [7.958, 6.457, 12.633], [0.096, 8.623, 8.279], [5.405, 4.219, 6.642], [4.054, 4.331, 11.75], [1.073, 3.748, 7.832], [0.381, 2.865, 8.986], [3.674, 9.359, 5.797], [10.066, 4.384, 11.32], [3.021, 3.514, 5.968], [8.699, -0.197, 11.359], [0.8, 4.905, 5.508], [6.21, 2.533, 11.766], [9.686, 1.062, 18.495], [2.544, 1.922, 11.004], [0.868, 6.426, 6.075], [5.62, 4.053, 11.592], [1.425, 3.586, 6.256], [3.498, 0.993, 8.598], [4.831, 1.484, 5.901], [4.603, 10.494, 7.968], [7.791, 6.034, 14.202], [6.742, 6.724, 6.884], [9.913, 8.779, 6.816], [4.023, 2.496, 8.2], [3.323, 0.748, 10.169], [3.308, 3.312, 10.757], [6.368, 3.821, 15.13], [10.146, 3.148, 12.365], [6.857, 8.356, 7.128], [3.543, 5.852, 11.353], [3.548, 3.879, 13.246], [9.817, 3.812, 9.796], [6.585, 6.425, 11.852], [1.055, 6.288, 7.694], [1.945, 6.345, 11.382], [8.254, 0.245, 14.874], [1.317, 7.613, 8.584], [7.646, 4.726, 15.181], [0.813, 2.128, 5.853], [9.023, 5.483, 11.832], [2.126, 0.716, 7.746], [2.801, 6.39, 15.075], [2.446, 8.907, 14.542], [6.137, 9.443, 6.132], [7.605, 2.637, 12.566], [1.631, 7.299, 10.114], [1.83, 7.409, 14.288], [6.451, 9.176, 11.31], [6.124, 6.233, 18.631], [5.452, 5.758, 7.255], [8.978, 2.666, 13.371], [3.242, 7.932, 6.464], [4.287, 6.706, 6.648], [9.601, 3.79, 18.804], [4.372, 2.923, 6.657], [5.309, 5.519, 8.862], [3.768, 2.225, 13.492], [9.369, 1.218, 14.017], [4.488, 9.065, 20.708], [9.704, 2.409, 20.281], [2.677, 2.704, 22.336], [4.427, 4.119, 22.822], [4.425, 5.0, 18.839], [7.915, -0.174, 19.079], [4.427, 9.366, 22.835], [6.182, 5.231, 22.541], [6.129, 7.64, 20.234], [9.676, 2.701, 22.34], [0.927, 4.116, 22.822], [2.724, 7.592, 20.271], [7.962, 1.296, 20.475], [2.677, -0.021, 22.539], [9.662, 7.702, 20.221], [4.426, 7.992, 24.307], [0.978, -0.199, 18.894], [7.923, 2.743, 24.294], [4.483, -0.157, 18.996], [7.614, 1.246, 15.944], [9.678, 1.45, 23.924], [2.676, 7.952, 22.352], [4.424, 2.747, 24.292], [0.928, 9.364, 22.835], [0.862, 3.837, 20.684], [7.873, 3.882, 20.673], [0.883, 1.291, 20.428], [0.935, 5.071, 18.923], [6.242, 1.066, 18.609], [7.929, 4.116, 22.825], [0.927, 5.55, 24.352], [7.997, 9.124, 20.713], [4.428, 0.308, 24.352], [6.174, 2.706, 22.338], [6.175, 7.954, 22.352], [3.693, 1.989, 15.038], [7.317, 10.094, 13.712], [0.928, 0.306, 24.354], [0.93, 2.745, 24.292], [2.803, 8.983, 18.852], [2.678, 6.697, 23.931], [4.495, 3.849, 20.568], [7.933, 5.55, 24.355], [9.677, -0.027, 22.544], [6.179, -0.021, 22.541], [9.645, 6.353, 18.606], [0.947, 6.571, 20.367], [4.439, -0.318, 16.984], [0.837, 9.108, 20.577], [9.678, 5.229, 22.537], [9.675, 7.95, 22.35], [4.427, 5.552, 24.351], [6.212, 2.465, 20.223], [7.926, 9.364, 22.837], [6.178, 1.454, 23.922], [8.918, 3.735, 14.604], [2.645, 2.391, 20.219], [9.228, 9.656, 15.536], [4.462, 1.354, 20.414], [2.678, 1.455, 23.921], [2.649, 0.98, 18.699], [2.676, 5.231, 22.536], [4.402, 6.518, 20.433], [9.459, 8.958, 18.578], [7.862, 5.129, 18.958], [7.928, 0.305, 24.357], [9.679, 6.697, 23.931], [0.928, 7.992, 24.307], [6.179, 6.7, 23.933], [7.913, 6.575, 20.423], [7.923, 7.991, 24.308], [6.358, 3.662, 18.579], [1.138, 9.454, 16.966], [6.383, 1.786, 10.375], [5.385, 7.251, 10.325], [7.349, -0.006, 9.666], [4.335, 4.177, 16.996], [2.537, 3.768, 18.774], [6.283, 9.033, 18.782], [1.059, 5.022, 11.293], [9.55, 7.518, 16.565], [2.49, 4.141, 15.825], [0.646, 4.793, 16.919], [0.937, 0.073, 15.052], [9.7, 2.886, 16.735], [8.186, 5.188, 16.653], [2.756, 6.33, 18.443], [0.334, 7.318, 14.843], [3.223, 8.344, 16.7], [1.764, 7.229, 12.663], [5.537, 2.206, 16.558], [1.018, 2.157, 15.815]]}, "notes_on_the_results": {"known_limit": "Where our DFT code holds a lanthanide's 4f shell in the core, it uses pslibrary's PAW files with an added f projector. That projector was set by agreement with VASP, so a repeat in VASP isn't wholly independent. "}, "run_times": ["melt and quench of 2 cells with the learned potential PET-MAD, 64 runs (164 atoms): 2,072 to 5,028 s each on 4 vCPUs (AMD EPYC, Intel Xeon).", "r²SCAN relaxation in our DFT code, 128 runs (164 atoms): 156 to 1,005 s each on 16 vCPUs (AMD EPYC, Intel Xeon).", "HSE06 single point in our DFT code, 4 runs (164 atoms): 430 to 716 s each on 16 vCPUs (AMD EPYC, Intel Xeon)."]}